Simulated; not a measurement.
{"formula": "CaZrS3", "space_group": "Pnma", "property": "doping limits", "method": {"name": "r²SCAN supercells of the charged native defects, at one k-point, corrected for their size, and set against HSE06's band edges", "program": "VASP 6.6.1, with our DFT code for the band edges and the permittivity, and pydefect 0.10.1 for the correction", "known_error": "Where two crystals' limits differed by 0.75 eV or more, the one with the lower value had reached the higher measured carrier density in 26 of 26 p-type pairs, mostly against three oxides, and 36 of 47 n-type ones, and in wide gaps the limits can be too hopeful by 0.7 eV or more."}, "notes": ["The limits are from vacancies of Ca, Zr and S; interstitial Ca, Zr and S; the antisites S on Ca, S on Zr, Ca on S, Zr on S, Zr on Ca and Ca on Zr. Net charges are in brackets, with any spin. With its electrons paired, each is taken at its usual charges, or, if it has none, at growing charges of both signs, up to one that is too great for it, and beyond 4 only as far as its ions' full charges lead. Unpaired electrons are tried where one of those states has a level for them. A listed state needn't be the defect's stable one anywhere in the gap, and at a high charge may include carriers that the host traps beside it. The supercell has 60 atoms, and its images lie 9.6 Å apart. There, at one mean-value k-point, away from Γ, VASP relaxed 90 defect structures with PBEsol, and then, with r²SCAN, each defect's best at each charge that it held. A relaxation stops, often at its first step in the second functional, once it is predicted to gain under 4 meV more in the first or 8 meV in the second, and that gain is counted. One that runs out of steps may have up to 50 meV left. The size correction (after Kumagai and Oba) uses a static permittivity of 45 to 46 by axis.", "A limit is the Fermi level at which the first of these native defects costs nothing, and says nothing of whether a dopant dissolves or is shallow.", "The remaining notes are on the crystal's structure and ground state.", "The gap in r²SCAN is typically 20 to 30% too narrow, by our tests."], "structure": {"cell": {"a": 7.056, "b": 9.623, "c": 6.556}, "sites": [["Ca", "4c", 0.0921, 0.25, 0.4671], ["Zr", "4a", 0, 0, 0], ["S", "4c", 0.4648, 0.25, 0.6253], ["S", "8d", 0.1904, 0.5635, 0.683]], "relaxed_in": "r²SCAN", "starting_structure": "a calculated one from the Materials Project"}, "values": {"host_band_gap_eV": 2.03, "p_type_limit_above_valence_band_eV": 0.93, "n_type_limit_below_conduction_band_eV": -0.28, "growth_for_these_limits": "the best for each doping"}, "ground_state": {"method": "r²SCAN", "program": "our DFT code", "energy_above_hull_meV_per_atom": 29, "magnetic_order": "none"}, "notes_on_the_results": {"notes": ["Aligned by the mean electrostatic potential, HSE06's valence-band top lies 0.33 eV below r²SCAN's, and its conduction-band bottom 0.15 eV above r²SCAN's, whose gap is 1.55 eV with the supercell's settings. The chemical potentials are bounded by the crystal's competing phases, calculated in our DFT code with r²SCAN at 0 K. Any lower form of its own formula is ignored. These energies put the crystal 29 meV per atom above its competing phases of other formulas, which is within the functional's error, so it is taken as level with them, which narrows the chemical potentials' range or fixes them.", "p-type limit: 0.93 eV, counted from the valence-band top into the gap. With the Fermi level there, Zr on Ca (2+) costs nothing. This is with chemical potentials, counted from the elements at 0 K, of −4.65 eV for Ca, −4.79 eV for Zr and −0.29 eV for S, in equilibrium with solid ZrS₂ from the Materials Project, solid Ca₆ZrS₈ from our own calculations and solid ZrS₃ from the Materials Project. The limit depends on how stable solid Ca₆ZrS₈ really is, for which only a predicted structure was used.", "In that growth, with the Fermi level at the valence-band top, the formation energies, in the order in which the donors would pin it, are −1.87 eV for Zr on Ca (2+), −1.69 eV for interstitial Zr (4+), −0.42 eV for the S vacancy (2+), −0.90 eV for Zr on S (6+), −0.19 eV for interstitial Zr (3+, spin 1/2), 0.17 eV for Zr on S (5+, spin 1/2), 0.21 eV for Ca on S (4+), 0.06 eV for Zr on Ca (+, spin 1/2), 0.23 eV for S on Ca (4+), 0.48 eV for interstitial Ca (2+), 0.99 eV for S on Zr (4+), 0.82 eV for S on Ca (3+, spin 1/2), 1.40 eV for Zr on S (4+, spin 1), 0.93 eV for S on Ca (2+), 1.82 eV for Ca on S (3+, spin 1/2), 2.90 eV for Zr on S (3+, spin 3/2), 1.41 eV for S on Ca (+, spin 1/2), 3.48 eV for S on Zr (2+, spin 1), 4.15 eV for Ca on S (2+), 4.79 eV for Zr on S (2+, spin 1), 3.19 eV for S on Zr (+, spin 1/2) and 6.73 eV for Zr on S (+, spin 1/2). Where a defect costs more at a greater charge, by these energies it never takes that charge with the Fermi level in the gap. Zr on Ca (2+) has 8 S at 2.62 to 3.40 Å, where Ca had 8 S at 2.82 to 3.40 Å.", "n-type limit: −0.28 eV, counted from the conduction-band bottom into the gap, and so inside the band. Only with the Fermi level there would Ca on Zr (2−) cost nothing. By HSE06's edges that is too near the edge to tell whether n-type doping is hindered. This is with chemical potentials, counted from the elements at 0 K, of −3.58 eV for Ca, −2.65 eV for Zr and −1.36 eV for S, in equilibrium with solid ZrS₂ from the Materials Project, solid Ca₆ZrS₈ from our own calculations and solid CaZr₄S₈ (structure by analogy). The limit depends on how stable solid Ca₆ZrS₈ and solid CaZr₄S₈ really are, for which only a predicted structure was used.", "In that growth, with the Fermi level at the conduction-band bottom, the formation energies, in the order in which the acceptors would pin it, are 0.56 eV for Ca on Zr (2−), 0.58 eV for the Ca vacancy (2−), 1.28 eV for the Zr vacancy (4−), 2.60 eV for the Zr vacancy (3−, spin 1/2), 3.91 eV for S on Zr (4−), 2.31 eV for interstitial S (2−), 2.52 eV for S on Ca (2−), 4.30 eV for S on Zr (3−, spin 1/2), 4.75 eV for S on Zr (2−), 2.68 eV for the Ca vacancy (−, spin 1/2), 2.70 eV for Ca on Zr (−, spin 1/2), 2.96 eV for interstitial S (−, spin 1/2), 3.93 eV for S on Ca (−, spin 1/2) and 5.51 eV for S on Zr (−, spin 1/2). Ca on Zr (2−) has 6 S at 2.71 Å, where Zr had 6 S at 2.56 Å.", "S on Zr (3+) is left out, since it doesn't hold that charge here, and takes electrons from the valence band or from distant atoms. The S vacancy (2−), the S vacancy (−), S on Ca (4−), S on Ca (3−), S on Zr (6−), S on Zr (5−), Ca on S (2−), Ca on S (−), Zr on S (2−) and Zr on S (−) are left out, since each doesn't hold that charge here, and gives electrons to the conduction band or to distant atoms. Whether a defect holds a charge was tested only in PBEsol or r²SCAN, so a state that is left out might be held with the Fermi level between r²SCAN's band edge and HSE06's. The n-type limit lies beyond r²SCAN's own band edge, so such a state could pin the Fermi level sooner. A hole or an electron in a wide orbital that is made of a band's own states is taken to move with that band's edge from r²SCAN to HSE06. The formation energies above include that change, which is 0.67 eV for S on Zr (2+, spin 1), 0.33 eV for S on Zr (+, spin 1/2), 0.29 eV for Ca on S (2+), 0.33 eV for the Ca vacancy (−, spin 1/2) and 0.33 eV for Ca on Zr (−, spin 1/2)."]}, "run_times": {"this_property": ["Our DFT code, r²SCAN single point (20 atoms, 24 k-points): 12 s on 4 vCPUs (AMD EPYC).", "Our DFT code, HSE06 single point with band energies (20 atoms, 24 k-points, bands at 5 k-points): 3.0 min on 16 vCPUs (AMD EPYC).", "Our DFT code, r²SCAN single point with band energies (20 atoms, 54 k-points, bands at 4 k-points): 20 s on 4 vCPUs (AMD EPYC).", "Our DFT code, r²SCAN DFPT Γ-point phonons, permittivity and Born charges with their ground state (20 atoms, 36 k-points, 210-point k-mesh for the density and further k-points of its own for the field's response): 2.6 min on 16 vCPUs (AMD EPYC).", "pydefect, finite-size charge corrections, 130 runs: 2 to 3 s each on 4 vCPUs, summing to 4.4 min.", "Its runs, timed or not, include those on the perfect crystal, and any on an element, but not those behind its hull of competing phases."]}}